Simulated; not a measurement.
{"material": "amorphous La₅₉Hf₄₁ oxynitride with 28% N", "family": "amorphous high-κ oxides", "design": {"base": "Hf", "second": "La", "second_percent": 59, "third": null, "third_percent": 0, "fourth": null, "fourth_percent": 0, "nitrogen": 28}, "nominal_atomic_percent": {"Hf": 16.43, "La": 23.64, "N": 16.78, "O": 43.15}, "method": "One cell of this glass, which learned potentials quenched from the melt and DFT then relaxed. One cell's values scatter about the glass's. Springs kept the hot anions from pairing. So fast a quench leaves more disorder than a real glass has, and the composition may really crystallise or unmix. VASP then calculated the cells in r²SCAN+rVV10 at one k-point, without spin. A learned potential proposes how the ions follow a strain or a field, and directions in which it slides are pinned. That can leave one cell's modulus a fifth too high. The moduli are Voigt's averages, an upper bound. Neighbours are counted within 1.32 times the cation's usual distance to its three nearest anions, and their means are over the cations. The mean bond length averages each kind of bond's median. The formation energy is from the elements' crystals and molecules, with no correction. The electrons' responses are plain r²SCAN's. The spectrum is of independent electrons on a finer mesh, with the empty bands raised by HSE06's shift. Tauc's line is fitted where α is 30,000 to 200,000 per cm, and no gap is given where it ends well below the cells' lowest transitions. The index is at 633 nm, from ε∞ in a finite field, with that spectrum's dispersion.", "check_against_measurements": {"summary": "Against measurements on dense films and bulk glasses of oxides and oxynitrides, this method's mean error, and its root-mean-square error in a change, were: density 1% low and 5% (45 cases); Young's modulus 18% low and 21% (29 cases); index 1% high and 3% (34 cases); dielectric constant κ 3% low and 37% (76 cases); Tauc gap 13% low and 23% (31 cases, and 1 with no value). Over amorphous materials of all sorts, they were 1% high and 2% for 50 bond lengths, and 1% high and 13% for 53 coordination numbers. No formation energy or thermal conductivity was compared.", "properties": {"density": {"bar": "met", "least_change_taken_as_resolved": "12%"}, "Young's modulus": {"bar": "missed, with an error in a change of 21% (23% among films), against a bar of 11% and 64% for predicting no change", "least_change_taken_as_resolved": "26%"}, "refractive index": {"bar": "missed, with an error in a change of 4.1% among films, against a bar of 3.5% and 19% for predicting no change", "least_change_taken_as_resolved": "7%"}, "dielectric constant κ": {"bar": "missed, with an error in a change of 37% (45% among films), against a bar of 15% and 90% for predicting no change", "least_change_taken_as_resolved": "57%"}, "Tauc gap": {"bar": "missed, with an error in a change of 23%, against a bar of 9% and 39% for predicting no change", "least_change_taken_as_resolved": "26%"}, "mean bond length": {"bar": "missed, with an error in a change of 2.7% among films, against a bar of 2% and 22% for predicting no change", "least_change_taken_as_resolved": "4%"}, "mean coordination number": {"bar": "missed, with an error in a change of 13% (15% among films), against a bar of 10% and 69% for predicting no change", "least_change_taken_as_resolved": "17%"}}}, "known_limit": "In the comparison with measurements, five of nine films with much La or Zr had a calculated κ of 1.6 to 1.8 times the measured one, though two of LaLuO₃ had a third too little. So a rise in κ that comes from adding either may not be real.", "atoms_in_the_cell": {"Hf": 17, "La": 23, "N": 17, "O": 43}, "density_g_per_cm3": 7.613, "youngs_modulus_gpa": 106.958, "mean_coordination": 6.025, "mean_bond_length_angstrom": 2.342, "formation_energy_ev_per_atom": -3.111, "static_dielectric_constant": 23.394, "refractive_index": 2.28, "tauc_gap_ev": 3.611, "bulk_modulus_gpa": 91.248, "shear_modulus_gpa": 40.991, "electronic_dielectric_constant": 4.938, "hse06_gap_between_levels_at_gamma_ev": 3.467, "failures": [], "structure_from_the_learned_potential": {"cubic_cell_side_angstrom": 11.629, "positions_angstrom": {"Hf": [[1.737, 11.23, 6.564], [3.986, 6.952, 10.743], [3.138, 8.93, 5.298], [6.565, 3.455, 7.035], [2.236, 1.549, 11.327], [10.782, 5.299, 2.061], [8.941, 1.502, 6.43], [4.698, 11.375, 10.746], [7.749, 5.878, 0.484], [11.016, 11.122, 3.905], [5.055, 3.687, 10.858], [9.007, 8.412, 2.831], [6.755, 6.596, 8.91], [3.609, 1.962, 4.828], [0.379, 2.071, 1.979], [9.104, 2.25, 3.482], [5.632, 1.389, 1.491]], "La": [[0.581, 3.741, 5.549], [7.682, 0.042, 9.113], [3.013, 11.225, 2.571], [11.518, 7.459, 4.707], [5.037, 7.714, 2.845], [1.165, 8.019, 1.364], [10.27, 11.039, 0.422], [10.145, 7.817, 10.393], [4.038, 5.619, 6.032], [7.343, 7.39, 5.731], [5.039, 9.312, 7.952], [1.712, 9.797, 9.683], [2.968, 4.616, 2.063], [8.716, 2.723, 11.619], [1.295, 6.973, 7.832], [6.893, 11.393, 4.255], [3.284, 2.626, 8.146], [6.466, 4.099, 3.279], [11.205, 1.593, 9.166], [9.884, 9.739, 7.015], [9.651, 4.758, 8.121], [6.834, 9.326, 0.316], [0.835, 4.911, 10.667]], "N": [[9.397, 0.541, 4.624], [4.347, 1.785, 11.003], [4.807, 1.117, 3.368], [3.529, 4.974, 11.082], [7.436, 1.789, 2.324], [2.684, 9.502, 7.283], [8.912, 4.49, 1.542], [4.796, 3.096, 6.003], [10.691, 9.555, 2.624], [7.032, 5.424, 7.168], [0.202, 10.275, 5.587], [7.332, 8.24, 7.883], [4.994, 8.186, 5.451], [7.925, 2.95, 5.195], [0.261, 1.173, 0.124], [7.155, 9.314, 2.888], [11.286, 6.474, 0.483]], "O": [[8.585, 9.809, 10.577], [9.828, 0.194, 7.813], [2.844, 8.976, 3.258], [5.326, 3.588, 8.791], [10.587, 2.764, 6.984], [5.235, 11.485, 8.814], [4.518, 9.28, 10.386], [10.186, 1.087, 2.133], [3.214, 11.166, 5.083], [9.222, 8.577, 5.053], [1.684, 2.776, 9.81], [8.602, 7.763, 0.877], [9.377, 0.874, 10.439], [3.488, 7.218, 1.112], [2.688, 11.221, 11.327], [11.242, 6.069, 9.083], [4.948, 10.974, 1.231], [9.777, 6.59, 3.367], [7.923, 2.382, 8.075], [8.452, 6.147, 9.981], [5.122, 3.415, 1.457], [2.461, 2.042, 1.606], [4.551, 5.54, 3.764], [10.352, 3.609, 10.001], [6.975, 4.199, 11.136], [11.406, 8.783, 8.438], [0.88, 6.197, 3.043], [6.612, 6.133, 2.114], [6.126, 7.013, 11.024], [2.102, 1.691, 6.257], [0.127, 9.397, 11.351], [1.44, 0.183, 8.491], [2.089, 7.383, 10.112], [2.202, 7.156, 5.598], [7.448, 11.591, 6.508], [2.509, 3.437, 4.097], [0.655, 3.989, 1.272], [11.201, 5.792, 6.293], [6.653, 0.263, 11.297], [2.283, 4.635, 7.248], [0.955, 0.633, 3.366], [10.918, 3.336, 3.472], [4.702, 6.914, 8.686]]}}, "structure_relaxed_by_dft": {"cubic_cell_side_angstrom": 11.6, "positions_angstrom": {"Hf": [[1.705, 11.186, 6.532], [3.963, 6.958, 10.701], [3.137, 8.916, 5.267], [6.547, 3.389, 7.011], [2.211, 1.576, 11.332], [10.778, 5.281, 2.067], [8.943, 1.477, 6.46], [4.657, 11.344, 10.743], [7.752, 5.901, 0.446], [10.986, 11.094, 3.893], [5.021, 3.693, 10.838], [9.005, 8.374, 2.797], [6.712, 6.56, 8.838], [3.588, 1.928, 4.801], [0.388, 2.073, 2.039], [9.074, 2.211, 3.512], [5.633, 1.379, 1.513]], "La": [[0.607, 3.759, 5.547], [7.656, 0.046, 9.116], [2.995, 11.178, 2.545], [11.523, 7.479, 4.675], [5.039, 7.734, 2.819], [1.169, 8.023, 1.322], [10.219, 11.027, 0.448], [10.123, 7.821, 10.329], [4.032, 5.539, 6.035], [7.299, 7.314, 5.632], [5.056, 9.307, 7.913], [1.721, 9.784, 9.652], [2.962, 4.665, 2.083], [8.677, 2.746, 11.555], [1.295, 6.955, 7.797], [6.857, 11.283, 4.304], [3.279, 2.522, 8.145], [6.515, 4.14, 3.216], [11.176, 1.602, 9.155], [9.785, 9.691, 6.989], [9.625, 4.766, 8.064], [6.819, 9.303, 0.31], [0.828, 4.903, 10.627]], "N": [[9.353, 0.495, 4.672], [4.305, 1.786, 10.987], [4.82, 1.043, 3.369], [3.489, 4.968, 11.069], [7.439, 1.815, 2.309], [2.689, 9.475, 7.262], [8.889, 4.507, 1.516], [4.768, 3.025, 6.008], [10.711, 9.5, 2.617], [6.946, 5.377, 7.11], [0.199, 10.17, 5.549], [7.322, 8.164, 7.779], [5.02, 8.256, 5.403], [7.914, 2.913, 5.22], [0.237, 1.203, 0.175], [7.161, 9.312, 2.831], [11.258, 6.474, 0.488]], "O": [[8.546, 9.8, 10.487], [9.838, 0.17, 7.816], [2.778, 8.947, 3.24], [5.299, 3.546, 8.777], [10.583, 2.748, 6.97], [5.192, 11.472, 8.81], [4.415, 9.261, 10.32], [10.221, 0.992, 2.261], [3.198, 11.127, 5.069], [9.146, 8.57, 4.994], [1.66, 2.767, 9.779], [8.62, 7.774, 0.833], [9.354, 0.887, 10.437], [3.503, 7.229, 1.102], [2.654, 11.218, 11.333], [11.204, 6.061, 9.045], [4.922, 10.876, 1.22], [9.761, 6.565, 3.366], [7.917, 2.359, 8.096], [8.419, 6.143, 9.915], [5.124, 3.404, 1.456], [2.455, 2.035, 1.652], [4.623, 5.559, 3.768], [10.312, 3.618, 9.966], [6.937, 4.236, 11.098], [11.368, 8.768, 8.392], [0.907, 6.16, 3.031], [6.662, 6.211, 2.102], [6.099, 7.032, 10.978], [2.081, 1.677, 6.213], [0.108, 9.426, 11.314], [1.482, 0.211, 8.461], [2.052, 7.375, 10.125], [2.229, 7.128, 5.578], [7.438, 11.499, 6.568], [2.549, 3.49, 4.121], [0.675, 3.979, 1.268], [11.173, 5.804, 6.267], [6.611, 0.264, 11.302], [2.255, 4.606, 7.247], [0.99, 0.651, 3.447], [10.871, 3.342, 3.456], [4.662, 6.895, 8.638]]}}, "run_times": ["melt and quench on the learned potential PET-MAD-S 1.6, 6 runs (97 to 102 atoms): 5,780 to 6,325 s each on 4 vCPUs (AMD EPYC, Intel Xeon).", "r²SCAN+rVV10 relaxation in VASP, 6 runs (97 to 102 atoms): 573 to 1,590 s each on 16 vCPUs (AMD EPYC, Intel Xeon).", "r²SCAN response to a field in VASP, 4 runs (100 to 102 atoms): 2,481 to 4,679 s each on 16 vCPUs (AMD EPYC, Intel Xeon).", "r²SCAN+rVV10 force constants in VASP, 4 runs (100 to 102 atoms): 1,026 to 3,025 s each on 16 vCPUs (AMD EPYC, Intel Xeon).", "r²SCAN+rVV10 elastic constants in VASP, 6 runs (97 to 102 atoms): 1,588 to 4,435 s each on 16 vCPUs (AMD EPYC, Intel Xeon).", "HSE06 levels in VASP, 4 runs (100 to 102 atoms): 417 to 640 s each on 16 vCPUs (AMD EPYC, Intel Xeon).", "r²SCAN optical spectrum in VASP, 4 runs (100 to 102 atoms): 782 to 1,052 s each on 16 vCPUs (AMD EPYC, Intel Xeon)."]}